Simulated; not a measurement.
{"formula": "Y3Ge4", "space_group": "Cmcm", "property": "surface energy and work function", "of": {"face": "(0 1 0)", "terminations": ["2 Ge, with Y at 0.49 Å beneath it as cut", "Y, with 2 Ge at 0.79 Å beneath it as cut"]}, "method": {"name": "r²SCAN on a slab", "program": "dft", "known_error": "In our r²SCAN tests, work functions were 0.2 eV too low on average and up to 0.7 (37 faces of 16 crystals), and five elements' mean surface energies within 21% of measurement; compounds' are untested."}, "notes": ["The surface stress is rough: in our test on one face of a metal, it went from 0.8 to 1.9 N/m with the mesh and the thickness.", "The cut breaks 20.6 Y–Ge (2.91 to 3.60 Å), 13.8 Y–Y (3.77 Å) and 6.9 Ge–Ge (2.87 Å) bonds per nm², for the two new faces together.", "The slab's two sides differ, so its energy and stress are their means, and any pair of numbers is in the order of the terminations.", "The slab is bare and stoichiometric. A learned potential (PET-OMat) chose its cut and starting positions, from which r²SCAN relaxed it, with its middle held. A reconstruction may have been missed, and no other thickness was tried."], "structure": {"cell": {"a": 4.075, "b": 10.672, "c": 14.267}, "sites": [["Y", "4c", 0, 0.0461, 0.25], ["Y", "8f", 0, 0.3309, 0.0965], ["Ge", "4a", 0, 0, 0], ["Ge", "4c", 0, 0.7731, 0.25], ["Ge", "8f", 0, 0.3797, 0.6091]], "relaxed_in": "r²SCAN", "starting_structure": "a calculated one from the Materials Project", "slab": {"atoms": 28, "thickness_A": 10.7, "surface_cell": {"a": 4.08, "b": 14.27, "gamma": 90.0}}}, "values": {"mean_surface_energy_J_per_m2": 1.0, "work_function_eV": [3.57, 2.72], "mean_tensile_surface_stress_averaged_over_directions_N_per_m": 1.0, "outer_atoms_move_out_from_slab_middle_A": [{"Ge": -0.29}, {"Y": -0.08}]}, "ground_state": {"method": "r²SCAN", "program": "dft", "energy_above_hull_meV_per_atom": 0, "magnetic_order": "none"}, "notes_on_the_results": {"notes": ["Another cut of this face gives 0.93 J/m²."]}, "run_times": {"this_property": ["The learned potential PET-OMat, screening and relaxations of candidate slabs, 3 runs (at most 112 atoms): from 43 s (1 face) to 8.3 min (14 faces) on 16 vCPUs (AMD EPYC), summing to 9.9 min.", "r²SCAN relaxation in a fixed cell, 4 runs (cell with vacuum): from 2.3 min (28 atoms, 35 k-points, 7 steps) to 29 min (70 atoms, 12 k-points, 12 steps) on 16 vCPUs, summing to 42 min.", "r²SCAN single point, 8 runs: from 31 s (14 atoms, 728 k-points) to 11 min (70 atoms, 24 k-points, cell with vacuum) on 16 vCPUs (AMD EPYC), summing to 19 min.", "Together these used 19 vCPU-hours.", "These runs were for 4 cuts of its faces together."]}}